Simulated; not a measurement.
{"formula": "MoNiPd4", "space_group": "P2/m", "property": "electric field gradients and quadrupole couplings", "method": {"name": "r²SCAN", "program": "our DFT code", "known_error": "In our tests on 74 crystals, 83 quadrupole couplings of various elements lay typically 10% from the measured ones, and within 25% four times in five, though small ones can be far off."}, "notes": ["The gradients are for atoms at rest. Vzz is the tensor's principal value of largest size. A coupling is the size of eQVzz/h, for the isotope's tabulated quadrupole moment Q (Stone, IAEA, INDC(NDS)-0833, 2021). A site's number counts its element's sites in the structure's order.", "The gradient at Ni is less sure than the known error says. In our repeats of gradients over 0.3 × 10²¹ V/m² that passed our other checks, our DFT code's and VASP's sizes differed by over a quarter at 17 of 48 sites of Ni and 12 of 44 of Ir, against 4% of all others."], "caution": "Some of these results are doubtful; see the notes after them.", "values": {"sites": {"Mo": {"Vzz_1e21_V_per_m2": 3.99, "asymmetry": 0.78, "Vzz_axis": "at 40° to its shortest bond (to Pd)", "isotope": "95Mo", "quadrupole_coupling_size_MHz": 2.12, "highest_NQR_line_MHz": 0.582}, "Ni": {"Vzz_1e21_V_per_m2": 4.13, "asymmetry": 0.17, "isotope": "61Ni", "quadrupole_coupling_size_MHz": 16.2, "highest_NQR_line_MHz": 8.13}, "Pd1": {"Vzz_1e21_V_per_m2": 9.01, "asymmetry": 0.31, "isotope": "105Pd", "quadrupole_coupling_size_MHz": 144, "highest_NQR_line_MHz": 42.4}, "Pd2": {"Vzz_1e21_V_per_m2": 6.64, "asymmetry": 0.28, "isotope": "105Pd", "quadrupole_coupling_size_MHz": 106, "highest_NQR_line_MHz": 31.3}}}, "structure": {"cell": {"a": 4.714, "b": 2.73, "c": 6.639, "beta": 90.33}, "sites": [["Mo", "1a", 0, 0, 0], ["Ni", "1e", 0.5, 0.5, 0], ["Pd", "2m", 0.3287, 0, 0.3159], ["Pd", "2n", 0.1723, 0.5, 0.6732]], "relaxed_in": "r²SCAN", "starting_structure": "a calculated one from the Alexandria database"}, "ground_state": {"method": "r²SCAN", "program": "our DFT code", "energy_above_hull_meV_per_atom": 72, "magnetic_order": "none"}, "notes_on_the_results": {"notes": ["By Löwdin's projections, Mo's d orbitals hold 5.16 electrons, and dxy + dx²−y² − (dxz + dyz)/2 − dz² is +0.09, with z along the axis of Vzz. These counts move charge from anions to cations, so they compare only between sites with like neighbours, and to about 0.03 electron. A positive imbalance makes Vzz more positive, but uneven p orbitals, which aren't counted, often outweigh it.", "The gradient at Pd1 and Pd2 is what is left of large parts that cancel. In our repeats of gradients over 0.3 × 10²¹ V/m² that passed our other checks, our DFT code's and VASP's sizes differed by over a quarter at 3 of 36 sites of Pd and 12 of 55 of Pt.", "At Ni, Pd1 and Pd2, a coarser mesh of k-points may change the gradient by up to a quarter, or by 0.04 × 10²¹ V/m² where it is small."]}, "run_times": {"this_property": ["Our DFT code, r²SCAN single point with electric field gradients, 2 runs (6 atoms): 29 s (2,100 k-points) and 32 s (4,536 k-points) on 16 vCPUs.", "Our DFT code, r²SCAN single point (6 atoms, 972 k-points): 28 s on 4 vCPUs (AMD EPYC).", "Together these used 18 vCPU-minutes."]}}